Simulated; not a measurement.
{"formula": "K2Ag2CaCl6", "space_group": "C2/m", "property": "Bader charges", "method": {"name": "r²SCAN+rVV10, with Bader's analysis of the density", "program": "our DFT code", "known_error": "In our tests on over 100 crystals, our DFT code's and VASP's mean charges of an element differed by 0.01 e in the median, and by about 0.3 e at most, in perchlorates, where our DFT code's match a calculation with all the electrons."}, "notes": ["A Bader charge is not an oxidation state: in a salt it's usually smaller, and in an alloy it also counts how the atoms share the space.", "Our own script averages the atoms' charges, and gives any maximum of the density on a bond between two like atoms of a non-metal or metalloid to those atoms.", "The remaining notes are on the crystal's structure and ground state.", "r²SCAN+rVV10 puts Cu's and Ag's filled d levels too high, so such a compound's gap is typically 1 to 2 eV too narrow, and can close."], "values": {"mean_charges_e": {"K": 0.87, "Ag": 0.56, "Ca": 1.59, "Cl": -0.74}, "mean_basin_volumes_Å3": {"K": 22.2, "Ag": 23.1, "Ca": 13.0, "Cl": 33.3}}, "structure": {"cell": {"a": 13.6, "b": 7.286, "c": 7.022, "beta": 118.81}, "sites": [["K", "4i", 0.2426, 0, 0.6765], ["Ag", "4i", 0.423, 0, 0.2773], ["Ca", "2a", 0, 0, 0], ["Cl", "4i", 0.218, 0, 0.0887], ["Cl", "8j", 0.0671, 0.2542, 0.3214]], "relaxed_in": "r²SCAN+rVV10", "starting_structure": "a calculated one from the Alexandria database"}, "ground_state": {"method": "r²SCAN+rVV10", "program": "our DFT code", "energy_above_hull_meV_per_atom": 69, "magnetic_order": "none"}, "run_times": {"this_property": ["Our DFT code, r²SCAN+rVV10 single point with Bader charges (11 atoms, 128 k-points): 15 s on 16 vCPUs (Intel Xeon)."]}}